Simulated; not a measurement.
{"material": "amorphous SiO₂/largely crystalline HfO₂ with an oxide layer of 75% Zr and 25% Ga", "family": "dipole layers between amorphous silica and largely crystalline hafnia", "design": {"dopant": "Ga", "codopant": "Zr", "share": 75}, "added_cations_1e14_per_cm2": {"Ga": 1.81, "Zr": 5.44}, "method": "Learned potentials made this structure. NEP89 quenched the two films, and PET-MAD relaxed them, and then, with every mass set to 25 u, melted the middle of the stack at 5000 K, held it at 3200 K for 4.5 ps, cooled it to 1400 K in 9 ps and then to 100 K, and relaxed it. r²SCAN at 500 eV (PAW, Γ point, dipole correction) then relaxed it for up to 12 steps, towards 0.12 eV/Å. Atoms tagged 0 stayed where the potentials put them, and those tagged 2 moved as one body. The undoped stacks' and crystalline oxides' values were calculated beforehand in the DFT code, with the same PAW files. A threshold shift is the vacuum step of a blank, which is the same stack with a layer of HfO₂, less this stack's.", "check_against_measurements": "This method missed its check: for six elements, differences between mean shifts were 0.32 V off, where 0.25 was allowed and predicting no change gives 0.44. That supports a large change's direction, and not its size. The other quantities are unchecked. No measured shift was compared for Ga. No measured shift was compared for Zr.", "limits": "There is no silicon channel, gate metal or fixed charge, and the layer was put at the interface by hand. The potentials have no explicit long-range electrostatics. PET-MAD's energies favour large dipoles more than r²SCAN's do, so it probably exaggerates differences between layers. The slab's free faces can set its gap. The melt's height is fixed by an assumed volume for each oxide, which the added thickness mostly repeats.", "note": "This is one small glass. Its step scatters from glass to glass by 0.6 to 1.2 V, depending on the layer, so only the mean of many is a prediction. A state's shares are as the DFT code divides it among the atoms, and another division would give other shares.", "zero_of_the_shifts": "The blank only adds HfO₂ to HfO₂, which should shift nothing, yet its vacuum step lies 0.26 ± 0.05 V from that of the stack with no layer, for an unknown cause. So the zero of these shifts is unsure by about that much, and those from the blank were mostly more negative than the measured ones. This layer's mean shift is negative from the blank and positive from the stack with no layer, so the calculation doesn't show which way it moves a threshold.", "threshold_shift_of_all_cells_V": {"mean": -0.152, "standard_error": 0.068, "cells": 128, "mean_from_the_stack_with_no_layer": 0.113}, "r2SCAN": {"vacuum_step_hafnia_less_silica_eV": -1.077, "slab_gap_eV": 4.037, "highest_filled_state_shares": {"O": 0.95, "Si": 0.0, "Hf": 0.05, "Zr": 0.0, "Ga": 0.0}, "lowest_empty_state_shares": {"O": 0.42, "Si": 0.02, "Hf": 0.27, "Zr": 0.22, "Ga": 0.07}, "threshold_shift_V": 0.023, "largest_force_left_eV_per_angstrom": 0.104, "dopants": {"Ga": {"effective_coordination_number": 4.09, "oxygen_bond_angstrom": 1.9, "share_of_its_oxygens_on_Si": 0.56, "share_of_its_oxygens_on_Hf": 0.33}, "Zr": {"effective_coordination_number": 4.73, "oxygen_bond_angstrom": 2.045, "share_of_its_oxygens_on_Si": 0.24, "share_of_its_oxygens_on_Hf": 0.6}}, "Si_O_Si_bridges": 41, "oxygens_on_one_Si": 14, "O_O_bonds": 0}, "structure_from_the_learned_potentials": {"cell_angstrom": [10.5, 10.5, 29.0], "elements": "O Si O O O Si Si Si Si O O Si O O Si O O Si O O O Si O O O O O Si Si Si O O O O O Si O Si O Si O O O Si Si O O O Si Si O O Si O Si O O O O O O Si O O Si O O O O O O Si Hf O O Hf O Hf O Hf O O Hf O Hf O O O O O Hf Hf Hf O O Hf O O O Hf O Hf O Hf O O O O Hf Hf Hf Hf O Hf O O O Hf O O O O O Hf O Hf O O O O Hf O O O O Hf O O O O O Hf O O O O O O O O O Zr O O Ga O Zr Zr O Zr Zr O O O Ga O Zr", "tags": "00010110100001111010110111100011010001011100000110011110100001100101011122221121112222111111222122112222111122111222211221212211111221112122221111111111111111111111111", "positions_angstrom": [[9.705, 2.914, 5.296], [5.353, 4.503, 6.707], [2.316, 9.972, 5.821], [6.049, 3.724, 10.625], [0.91, 6.389, 7.636], [9.065, 5.881, 11.929], [5.991, 0.132, 11.477], [0.956, 6.766, 6.037], [1.927, 8.639, 10.951], [6.154, 0.969, 7.902], [7.594, 1.298, 5.734], [10.492, 2.656, 8.446], [0.578, 3.699, 7.351], [7.884, 8.668, 10.116], [4.798, 2.723, 10.915], [1.626, 7.493, 9.873], [1.987, 10.09, 10.211], [9.18, 1.547, 6.073], [5.272, 10.102, 10.127], [6.654, 5.392, 6.327], [0.977, 3.668, 11.802], [1.061, 2.844, 16.326], [1.204, 1.643, 8.824], [1.363, 3.688, 17.759], [8.787, 9.524, 12.476], [5.323, 1.571, 12.007], [9.734, 1.778, 12.208], [7.882, 5.614, 7.333], [3.874, 9.891, 6.357], [2.011, 6.292, 8.822], [3.336, 8.559, 11.738], [6.49, 6.295, 9.967], [5.508, 2.968, 6.19], [2.456, 5.484, 12.868], [10.183, 0.298, 5.723], [0.75, 9.684, 6.286], [4.953, 0.424, 5.655], [7.884, 7.134, 9.635], [9.308, 1.839, 7.671], [2.296, 4.54, 11.516], [0.755, 8.704, 12.049], [3.603, 3.567, 11.551], [0.666, 5.363, 5.214], [6.073, 1.426, 6.337], [3.725, 6.947, 6.52], [9.153, 5.271, 6.488], [5.13, 4.514, 8.328], [2.2, 5.074, 9.925], [9.981, 3.155, 11.456], [10.303, 4.247, 6.03], [4.221, 5.457, 6.062], [9.874, 3.168, 9.832], [0.828, 0.107, 9.241], [9.892, 10.422, 10.015], [6.314, 4.762, 9.425], [3.804, 10.355, 7.921], [10.162, 10.274, 14.586], [2.442, 7.147, 5.584], [4.506, 8.368, 6.282], [0.769, 9.697, 7.919], [0.193, 8.203, 5.82], [8.637, 9.9, 10.866], [4.984, 3.528, 14.607], [7.91, 7.113, 7.983], [4.909, 0.551, 8.871], [5.905, 9.578, 12.706], [7.689, 4.542, 8.554], [4.372, 1.926, 9.577], [3.37, 6.848, 8.116], [10.118, 2.111, 16.539], [9.175, 6.415, 10.367], [2.505, 0.574, 17.532], [0.926, 6.562, 23.347], [0.918, 2.56, 21.779], [0.926, 5.085, 21.963], [4.424, 1.308, 23.36], [0.261, 8.687, 17.795], [8.462, 6.194, 15.866], [2.676, 5.411, 23.78], [0.746, 2.643, 19.649], [3.798, 0.874, 18.49], [2.558, 9.605, 16.883], [6.173, 3.971, 22.253], [6.176, 0.16, 23.786], [0.922, 1.305, 23.359], [7.922, 10.338, 21.965], [2.699, 5.974, 15.724], [9.694, 6.582, 19.69], [2.675, 8.644, 20.08], [0.083, 6.78, 15.503], [6.079, 5.088, 18.464], [4.474, 2.418, 19.649], [7.924, 6.561, 23.35], [4.42, 7.809, 21.772], [0.924, 10.34, 21.958], [8.168, 2.495, 16.299], [2.673, 2.602, 23.734], [7.919, 2.561, 21.774], [8.164, 1.128, 17.918], [1.624, 7.874, 16.513], [6.176, 7.851, 23.727], [7.923, 1.31, 23.358], [4.425, 10.336, 21.971], [2.674, 3.97, 22.258], [4.033, 0.331, 14.256], [6.161, 3.762, 20.131], [4.066, 5.961, 19.12], [4.954, 5.593, 16.773], [6.174, 9.223, 22.255], [9.673, 9.226, 22.244], [9.7, 10.366, 18.474], [3.031, 5.071, 17.684], [6.2, 1.26, 19.615], [4.424, 6.556, 23.355], [2.668, 7.854, 23.725], [9.666, 2.606, 23.736], [7.92, 7.811, 21.765], [0.782, 7.726, 19.624], [1.876, 8.398, 14.503], [9.675, 5.416, 23.777], [4.423, 5.085, 21.964], [6.328, 6.54, 19.83], [9.674, 7.856, 23.715], [4.55, 7.876, 19.625], [4.42, 2.557, 21.774], [2.672, 9.222, 22.25], [7.677, 6.327, 17.662], [1.177, 0.818, 18.525], [2.625, 3.363, 20.119], [7.96, 9.177, 18.153], [6.221, 10.306, 18.171], [9.675, 0.162, 23.775], [6.174, 5.41, 23.778], [9.745, 9.131, 20.104], [7.446, 3.563, 17.931], [7.924, 2.465, 19.623], [2.669, 0.159, 23.778], [9.641, 3.746, 20.068], [7.923, 5.088, 21.962], [0.926, 7.81, 21.761], [6.171, 2.602, 23.729], [9.672, 3.973, 22.259], [8.388, 8.043, 14.769], [8.909, 4.278, 11.941], [2.262, 1.714, 16.358], [1.783, 6.648, 18.149], [6.186, 9.106, 20.139], [4.806, 7.532, 14.108], [7.488, 0.552, 11.012], [7.655, 1.572, 14.433], [9.651, 1.286, 19.904], [6.847, 7.845, 13.569], [7.679, 6.63, 12.349], [6.701, 6.098, 14.803], [1.185, 5.486, 14.314], [8.636, 4.281, 15.593], [3.585, 9.026, 13.611], [4.726, 5.508, 14.865], [10.209, 6.281, 13.023], [8.002, 7.608, 19.533], [5.474, 1.601, 14.62], [4.464, 3.614, 18.099], [5.008, 8.769, 17.905], [6.006, 1.113, 16.459], [9.075, 0.746, 13.518], [1.113, 3.802, 15.045], [10.345, 8.472, 13.791]]}, "structure_after_r2SCAN": {"cell_angstrom": [10.5, 10.5, 29.0], "elements": "O Si O O O Si Si Si Si O O Si O O Si O O Si O O O Si O O O O O Si Si Si O O O O O Si O Si O Si O O O Si Si O O O Si Si O O Si O Si O O O O O O Si O O Si O O O O O O Si Hf O O Hf O Hf O Hf O O Hf O Hf O O O O O Hf Hf Hf O O Hf O O O Hf O Hf O Hf O O O O Hf Hf Hf Hf O Hf O O O Hf O O O O O Hf O Hf O O O O Hf O O O O Hf O O O O O Hf O O O O O O O O O Zr O O Ga O Zr Zr O Zr Zr O O O Ga O Zr", "tags": "00010110100001111010110111100011010001011100000110011110100001100101011122221121112222111111222122112222111122111222211221212211111221112122221111111111111111111111111", "positions_angstrom": [[9.705, 2.914, 5.296], [5.353, 4.503, 6.707], [2.316, 9.972, 5.821], [6.047, 3.749, 10.622], [0.91, 6.389, 7.636], [9.112, 5.904, 11.856], [6.035, 0.177, 11.427], [0.956, 6.766, 6.037], [1.944, 8.652, 10.918], [6.154, 0.969, 7.902], [7.594, 1.298, 5.734], [10.492, 2.656, 8.446], [0.578, 3.699, 7.351], [7.907, 8.675, 10.093], [4.801, 2.744, 10.88], [1.641, 7.478, 9.876], [2.027, 10.096, 10.172], [9.18, 1.547, 6.073], [5.286, 10.101, 10.118], [6.654, 5.392, 6.327], [0.977, 3.761, 11.775], [1.145, 2.884, 16.096], [1.204, 1.643, 8.824], [1.449, 3.733, 17.515], [8.787, 9.565, 12.43], [5.366, 1.607, 11.959], [9.822, 1.797, 12.137], [7.882, 5.614, 7.333], [3.874, 9.891, 6.357], [2.011, 6.292, 8.822], [3.344, 8.576, 11.711], [6.5, 6.306, 9.96], [5.508, 2.968, 6.19], [2.537, 5.563, 12.746], [10.183, 0.298, 5.723], [0.75, 9.684, 6.286], [4.953, 0.424, 5.655], [7.9, 7.137, 9.624], [9.308, 1.839, 7.671], [2.324, 4.564, 11.457], [0.715, 8.743, 11.942], [3.589, 3.547, 11.514], [0.666, 5.363, 5.214], [6.073, 1.426, 6.337], [3.725, 6.947, 6.52], [9.153, 5.271, 6.488], [5.13, 4.514, 8.328], [2.228, 5.05, 9.865], [10.002, 3.203, 11.429], [10.303, 4.247, 6.03], [4.221, 5.457, 6.062], [9.884, 3.215, 9.808], [0.848, 0.111, 9.23], [9.91, 10.442, 9.984], [6.317, 4.777, 9.417], [3.804, 10.355, 7.921], [10.215, 10.304, 14.523], [2.442, 7.147, 5.584], [4.506, 8.368, 6.282], [0.769, 9.697, 7.919], [0.193, 8.203, 5.82], [8.654, 9.92, 10.817], [5.054, 3.609, 14.409], [7.91, 7.113, 7.983], [4.909, 0.551, 8.871], [5.954, 9.67, 12.685], [7.689, 4.542, 8.554], [4.373, 1.929, 9.558], [3.37, 6.848, 8.116], [10.203, 2.147, 16.315], [9.216, 6.398, 10.284], [2.616, 0.63, 17.279], [1.043, 6.639, 23.083], [1.035, 2.637, 21.515], [1.043, 5.162, 21.7], [4.541, 1.385, 23.096], [0.38, 8.748, 17.552], [8.572, 6.216, 15.687], [2.793, 5.488, 23.516], [0.853, 2.702, 19.392], [3.904, 0.94, 18.235], [2.683, 9.66, 16.626], [6.291, 4.048, 21.989], [6.293, 0.237, 23.522], [1.04, 1.382, 23.095], [8.039, 10.415, 21.701], [2.786, 5.991, 15.543], [9.808, 6.656, 19.45], [2.794, 8.73, 19.818], [0.177, 6.821, 15.363], [6.183, 5.164, 18.245], [4.586, 2.472, 19.396], [8.042, 6.638, 23.086], [4.538, 7.886, 21.508], [1.041, 10.417, 21.694], [8.252, 2.554, 16.077], [2.79, 2.679, 23.47], [8.036, 2.638, 21.51], [8.25, 1.179, 17.676], [1.747, 7.908, 16.343], [6.294, 7.928, 23.463], [8.04, 1.386, 23.094], [4.542, 10.413, 21.707], [2.791, 4.046, 21.994], [4.04, 0.44, 14.149], [6.269, 3.832, 19.88], [4.197, 6.022, 18.893], [5.044, 5.658, 16.569], [6.291, 9.3, 21.991], [9.79, 9.303, 21.98], [9.812, 10.435, 18.198], [3.144, 5.1, 17.494], [6.309, 1.33, 19.371], [4.542, 6.633, 23.091], [2.785, 7.931, 23.461], [9.784, 2.682, 23.472], [8.037, 7.888, 21.501], [0.89, 7.8, 19.393], [1.935, 8.416, 14.336], [9.792, 5.493, 23.514], [4.54, 5.162, 21.7], [6.436, 6.627, 19.604], [9.792, 7.933, 23.451], [4.661, 7.946, 19.364], [4.538, 2.634, 21.51], [2.79, 9.299, 21.986], [7.795, 6.37, 17.466], [1.296, 0.867, 18.276], [2.74, 3.46, 19.841], [8.082, 9.225, 17.883], [6.342, 10.356, 17.942], [9.792, 0.238, 23.511], [6.292, 5.486, 23.514], [9.859, 9.211, 19.842], [7.542, 3.628, 17.69], [8.029, 2.524, 19.368], [2.787, 0.236, 23.514], [9.762, 3.809, 19.797], [8.041, 5.165, 21.698], [1.044, 7.887, 21.497], [6.288, 2.679, 23.465], [9.789, 4.05, 21.995], [8.474, 8.095, 14.686], [8.906, 4.305, 11.914], [2.359, 1.771, 16.112], [1.904, 6.69, 17.971], [6.293, 9.191, 19.869], [4.898, 7.617, 14.004], [7.517, 0.588, 10.93], [7.706, 1.631, 14.251], [9.759, 1.349, 19.633], [6.937, 7.93, 13.488], [7.757, 6.72, 12.245], [6.797, 6.154, 14.645], [1.262, 5.548, 14.172], [8.756, 4.319, 15.362], [3.664, 9.111, 13.554], [4.807, 5.582, 14.67], [10.266, 6.309, 12.927], [8.117, 7.677, 19.288], [5.514, 1.681, 14.442], [4.587, 3.658, 17.845], [5.137, 8.809, 17.633], [6.085, 1.172, 16.258], [9.144, 0.777, 13.438], [1.184, 3.843, 14.822], [10.404, 8.515, 13.716]]}, "run_times": ["melt and quench of 2 cells with the learned potential PET-MAD, 64 runs (167 atoms): 3,161 to 8,061 s each on 4 vCPUs (AMD EPYC).", "r²SCAN relaxation, 128 runs (167 atoms): 102 to 1,540 s each on 16 vCPUs (AMD EPYC, Intel Xeon).", "HSE06 single point, 4 runs (167 atoms): 429 to 644 s each on 16 vCPUs (AMD EPYC)."]}